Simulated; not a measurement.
{"formula": "MgCd3O4", "space_group": "Pmmm", "property": "point defect", "of": {"defect": "interstitial H"}, "method": {"name": "DD-RSH-CAM supercell at one k-point, with the atoms held where r²SCAN left them after a search in PBEsol, and corrected for its size", "program": "VASP 6.6.1, with our DFT code for the band gap and the permittivities, and pydefect 0.10.1 for the correction", "known_error": "Hydrogen's levels were 0.13 eV from measured ones on average in eight semiconductors."}, "notes": ["Charges from +1 to −1 were calculated, in a supercell of 80 atoms whose images lie 10.3 Å apart. There, at one mean-value k-point, away from Γ, VASP relaxed eleven defect structures with PBEsol, and then, with r²SCAN, the best at each charge that the defect held. A relaxation stops, often at its first step in the second functional, once it is predicted to gain under 4 meV more in the first or 8 meV in the second, and that gain is counted. One that runs out of steps may have up to 50 meV left. The size correction (after Kumagai and Oba) uses a static permittivity of 17 to 71 by axis.", "Only its likeliest places were calculated, so a lower one may have been missed. Only the nearest neighbours are listed, so longer bonds may be left out.", "The remaining notes are on the crystal's structure and ground state.", "The gap of an oxide of Zn, Cd, In or tetravalent Sn in r²SCAN is often half the real one."], "caution": "Some of these results are doubtful; see the notes after them.", "values": {"host_band_gap_eV": 2.08, "stable_charges": [1, 0], "transition_levels": [{"charges": "+1/0", "above_valence_band_eV": 2.08, "below_conduction_band_eV": 0.0, "kind": "shallow donor"}]}, "structure": {"cell": {"a": 3.233, "b": 4.614, "c": 6.56}, "sites": [["Mg", "1a", 0, 0, 0], ["Cd", "1c", 0, 0, 0.5], ["Cd", "2t", 0.5, 0.5, 0.2448], ["O", "1e", 0, 0.5, 0], ["O", "1g", 0, 0.5, 0.5], ["O", "2s", 0.5, 0, 0.2247]], "relaxed_in": "r²SCAN", "starting_structure": "a calculated one from the Open Quantum Materials Database"}, "ground_state": {"method": "r²SCAN", "program": "our DFT code", "energy_above_hull_meV_per_atom": 66, "magnetic_order": "none"}, "notes_on_the_results": {"notes": ["VASP then ran DD-RSH-CAM on two of the defect's structures and on the perfect cell, with the atoms held. Those are the states that were stable in r²SCAN or might become so, and the hybrid hasn't tested any other charge. The valence-band top is the perfect cell's highest level, moved by r²SCAN's step from its k-point to the true top, and the gap of 2.1 eV is DD-RSH-CAM's by our DFT code. DD-RSH-CAM's share of exact exchange falls from 100% at short range to 20% at long range, which is the inverse of the crystal's electronic permittivity, and is half way between at 0.3 Å.", "As the Fermi level rises through the gap, the defect's charge goes from +1 to 0. (+1/0) is shallow: no deeper state of its electron was found, and a hydrogen-like model with a calculated band mass of 0.19 free-electron masses binds it by under 0.01 eV. No negative state was found to be stable in the gap.", "Counting from the valence-band top, the study from r²SCAN's energies, in HSE06's gap of 1.3 eV, has (+1/0) shallow, under 0.01 eV from the conduction-band bottom by a hydrogen-like model.", "At a charge of +1, it has 1 O at 0.96 Å.", "In DD-RSH-CAM some of the charge is in a band at a charge of 0, so that state is left out.", "These further numbers aren't settled. A state at a charge of 0 isn't counted, since some of the charge is in a band. If it is counted, then by DD-RSH-CAM's own states, at +1 and 0, (+1/0) lies 0.59 eV inside the conduction band. The energy of so spread an electron depends on the cell. At its one k-point, the perfect crystal's lowest empty level lies 0.99 eV above the conduction-band bottom, and the electron gains up to 0.36 eV by exchange with itself.", "A shallow level's depth isn't the hybrid's own, since the model takes its mass and permittivity from the study in r²SCAN. In our tests on nine oxides of Zn, Cd or main-group metals, DD-RSH-CAM's gap was always wider than the measured one, by 0.7 eV on average. So this gap may be too wide, and levels may lie nearer one edge or both than is given.", "Another form of this crystal is 5 meV per atom lower, so this one may be unstable to a distortion that this supercell can't hold."]}, "run_times": {"this_property": ["Our DFT code, r²SCAN DFPT permittivity and Born charges with their ground state (8 atoms, 360 k-points, further k-points of its own for the field's response): 49 s on 16 vCPUs (AMD EPYC).", "Our DFT code, RPA@r²SCAN dielectric matrix at one q-point with its ground state (8 atoms, 4 k-points, 879 empty bands, 150 eV screening cutoff): 6 s on 4 vCPUs (AMD EPYC).", "Our DFT code, DD-RSH-CAM single point (8 atoms, 144 k-points): 59 s on 16 vCPUs (Intel Xeon).", "Our DFT code, DD-RSH-CAM's screened stand-in single point with band energies (8 atoms, 144 k-points, bands at 3 k-points): 2.4 min on 16 vCPUs (Intel Xeon).", "Our DFT code, r²SCAN single point (8 atoms, 96 k-points): 7 s on 4 vCPUs (Intel Xeon).", "Our DFT code, HSE06 single point with band energies (8 atoms, 144 k-points, bands at 3 k-points): 56 s on 16 vCPUs (Intel Xeon).", "Our DFT code, r²SCAN single point with band energies (8 atoms, 250 k-points, bands at 4 k-points): 12 s on 4 vCPUs (Intel Xeon).", "Our DFT code, r²SCAN DFPT Γ-point phonons, permittivity and Born charges with their ground state (8 atoms, 360 k-points, further k-points of its own for the field's response): 77 s on 16 vCPUs (Intel Xeon).", "Our DFT code, r²SCAN DFPT Γ-point phonons with their ground state (8 atoms, 1,540 k-points): 74 s on 16 vCPUs (Intel Xeon).", "pydefect, finite-size charge corrections, 12 runs: 2 to 3 s each on 4 vCPUs (AMD EPYC), summing to 29 s.", "Its runs, timed or not, include those on the perfect crystal, and the semilocal search for the defect's structures."]}}